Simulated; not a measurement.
{"series": "Li through openings in monolayer 1T-HfS₂", "what_changes": "the opening", "about": "These values are gathered from the members' own records, and the series may have further members that aren't given here. A pair of members is compared in the methods that have both. The methods disagree on it if two put it in opposite orders, each by more than any stated margin, and it's otherwise too close to tell if one is within that margin. Signs are counted likewise. A percentage is null where the mean size is within the margin. Agreement between methods doesn't show that they're right.", "quantities": [{"quantity": "the barrier for one neutral atom to pass through, from where it lands on the upper face (0 where it falls into the opening; a low one can hide a deep trap, as it leaves out the energy to get away), in eV", "methods_and_checks": ["Plane-wave PAW DFT in our DFT code, on a neutral, free-standing sheet. r²SCAN+rVV10 (in TaS₂ and NbS₂, rev-vdW-DF2) relaxed the minima and paths, which the learned potential PET-MAD-S 1.6 proposed, and the other functionals are single points at its structures. The barriers are unchecked, as we found no measured one for a metal's passage through a known opening. Against related measurements, mostly on supported sheets or bulk crystals, r²SCAN+rVV10 missed two of our marks. Taking a top under the free atom's energy plus 0.3 eV as passable, it gave 4 of 5 reported outcomes (3 of them inferred with DFT's help), but not the only one that was blocked, Au at bilayer silica. For K on graphene it gave a binding 46% (0.46 eV) stronger, and a height just over 7% lower, than those on graphite, against marks of 25% and 7%. It met our marks on 6 bond lengths in graphene's holes (1.2% off on average; 4 are EXAFS fits of N-doped carbon powders) and on adatoms' sites and magnetism (5 of 6 right, but not Co's site). The search can miss a lower path or minimum. A second one, with other random starts and twice the effort, moved 5 of 58 random cases' barriers by over 0.1 eV: one down by 0.4 eV (53%), and four up by 8 to 14%. Another learned potential led DFT to a barrier over 0.1 eV lower in 2 of 27 (by 4 to 5%), and to such a deeper minimum in 1 of 28 (by 7% of its binding). Cells about twice as large moved 10 barriers by 0.05 eV on average (1.5% of their mean, but 45% of the smallest), and their binding energies by up to 7%, though the cases that depend most on the k-mesh weren't among them. In 4 cases VASP, on the same structures, differed by up to 0.02 eV in the barrier (at most 8%) and up to 0.13 eV in the binding energy (29% of that one)."], "members": [{"member": "no defect", "note": "The finer k-mesh moved r²SCAN+rVV10's barrier from 3.70 to 3.99 eV, so it probably depends on the cell's size too. On that mesh the guest leaves a band partly filled, which at this coverage costs an energy that a lone atom wouldn't pay.", "r²SCAN+rVV10": 3.99, "HSE06+rVV10": 3.96, "rev-vdW-DF2": 3.65, "RPBE": 3.64}, {"member": "one S vacancy in the upper face", "note": "A trap lies on the path, out of which the atom has to climb about 2.4 eV in r²SCAN+rVV10, more than the barrier from above.", "r²SCAN+rVV10": 2.19, "HSE06+rVV10": 2.27, "rev-vdW-DF2": 1.86, "RPBE": 1.99}, {"member": "two S vacancies, one in each face and as close as they can be", "r²SCAN+rVV10": 2.25, "HSE06+rVV10": 2.21, "rev-vdW-DF2": 1.86, "RPBE": 2.02}], "agreement": {"margin": 0.1, "all methods": {"on_each_member's_sign": {"agree": 3, "disagree": 0}, "on_each_pair's_order": {"agree": 2, "disagree": 0, "too_close_to_tell": 1}}, "HSE06+rVV10 against r²SCAN+rVV10": {"on_each_member's_sign": {"agree": 3, "disagree": 0}, "on_each_pair's_order": {"agree": 2, "disagree": 0, "too_close_to_tell": 1}, "mean_difference": 0.00333, "mean_absolute_difference_as_percent_of_the_mean_size": 1.8, "mean_absolute_difference_in_changes_between_members_as_percent_of_their_mean_size": 6.7}, "rev-vdW-DF2 against r²SCAN+rVV10": {"on_each_member's_sign": {"agree": 3, "disagree": 0}, "on_each_pair's_order": {"agree": 2, "disagree": 0, "too_close_to_tell": 1}, "mean_difference": -0.353, "mean_absolute_difference_as_percent_of_the_mean_size": 12.6, "mean_absolute_difference_in_changes_between_members_as_percent_of_their_mean_size": 3.3}, "RPBE against r²SCAN+rVV10": {"on_each_member's_sign": {"agree": 3, "disagree": 0}, "on_each_pair's_order": {"agree": 2, "disagree": 0, "too_close_to_tell": 1}, "mean_difference": -0.26, "mean_absolute_difference_as_percent_of_the_mean_size": 9.3, "mean_absolute_difference_in_changes_between_members_as_percent_of_their_mean_size": 8.3}}}, {"quantity": "the atom's binding energy in the deepest minimum that was found at the opening with the sheet's atoms in their places, from the free atom (positive where it binds), in eV", "methods_and_checks": ["Plane-wave PAW DFT in our DFT code, on a neutral, free-standing sheet. r²SCAN+rVV10 (in TaS₂ and NbS₂, rev-vdW-DF2) relaxed the minima and paths, which the learned potential PET-MAD-S 1.6 proposed, and the other functionals are single points at its structures. The barriers are unchecked, as we found no measured one for a metal's passage through a known opening. Against related measurements, mostly on supported sheets or bulk crystals, r²SCAN+rVV10 missed two of our marks. Taking a top under the free atom's energy plus 0.3 eV as passable, it gave 4 of 5 reported outcomes (3 of them inferred with DFT's help), but not the only one that was blocked, Au at bilayer silica. For K on graphene it gave a binding 46% (0.46 eV) stronger, and a height just over 7% lower, than those on graphite, against marks of 25% and 7%. It met our marks on 6 bond lengths in graphene's holes (1.2% off on average; 4 are EXAFS fits of N-doped carbon powders) and on adatoms' sites and magnetism (5 of 6 right, but not Co's site). The search can miss a lower path or minimum. A second one, with other random starts and twice the effort, moved 5 of 58 random cases' barriers by over 0.1 eV: one down by 0.4 eV (53%), and four up by 8 to 14%. Another learned potential led DFT to a barrier over 0.1 eV lower in 2 of 27 (by 4 to 5%), and to such a deeper minimum in 1 of 28 (by 7% of its binding). Cells about twice as large moved 10 barriers by 0.05 eV on average (1.5% of their mean, but 45% of the smallest), and their binding energies by up to 7%, though the cases that depend most on the k-mesh weren't among them. In 4 cases VASP, on the same structures, differed by up to 0.02 eV in the barrier (at most 8%) and up to 0.13 eV in the binding energy (29% of that one)."], "members": [{"member": "no defect", "note": "The finer k-mesh moved r²SCAN+rVV10's barrier from 3.70 to 3.99 eV, so it probably depends on the cell's size too. On that mesh the guest leaves a band partly filled, which at this coverage costs an energy that a lone atom wouldn't pay.", "r²SCAN+rVV10": 2.83, "HSE06+rVV10": 2.75, "rev-vdW-DF2": 2.83, "RPBE": 2.6}, {"member": "one S vacancy in the upper face", "note": "In r²SCAN+rVV10 a minimum away from the opening lies 0.12 eV deeper.", "r²SCAN+rVV10": 2.58, "HSE06+rVV10": 2.49, "rev-vdW-DF2": 2.58, "RPBE": 2.35}, {"member": "two S vacancies, one in each face and as close as they can be", "note": "In r²SCAN+rVV10 a minimum away from the opening lies 0.06 eV deeper.", "r²SCAN+rVV10": 2.77, "HSE06+rVV10": 2.79, "rev-vdW-DF2": 2.67, "RPBE": 2.46}], "agreement": {"margin": 0.1, "all methods": {"on_each_member's_sign": {"agree": 3, "disagree": 0}, "on_each_pair's_order": {"agree": 1, "disagree": 0, "too_close_to_tell": 2}}, "HSE06+rVV10 against r²SCAN+rVV10": {"on_each_member's_sign": {"agree": 3, "disagree": 0}, "on_each_pair's_order": {"agree": 2, "disagree": 0, "too_close_to_tell": 1}, "mean_difference": -0.05, "mean_absolute_difference_as_percent_of_the_mean_size": 2.3, "mean_absolute_difference_in_changes_between_members_as_percent_of_their_mean_size": 44.0}, "rev-vdW-DF2 against r²SCAN+rVV10": {"on_each_member's_sign": {"agree": 3, "disagree": 0}, "on_each_pair's_order": {"agree": 1, "disagree": 0, "too_close_to_tell": 2}, "mean_difference": -0.0333, "mean_absolute_difference_as_percent_of_the_mean_size": 1.2, "mean_absolute_difference_in_changes_between_members_as_percent_of_their_mean_size": 40.0}, "RPBE against r²SCAN+rVV10": {"on_each_member's_sign": {"agree": 3, "disagree": 0}, "on_each_pair's_order": {"agree": 2, "disagree": 0, "too_close_to_tell": 1}, "mean_difference": -0.257, "mean_absolute_difference_as_percent_of_the_mean_size": 9.4, "mean_absolute_difference_in_changes_between_members_as_percent_of_their_mean_size": 32.0}}}]}